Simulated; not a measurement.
{"formula": "Hf2Mn7", "space_group": "C2/m", "property": "electric field gradients and quadrupole couplings", "method": {"name": "r²SCAN", "program": "dft", "known_error": "In our tests on 74 crystals, none a known magnet or with a U, 83 quadrupole couplings lay typically 10% from the measured ones, but small ones can be far off, and in four salts with nearly degenerate d orbitals Fe's Mössbauer splittings were mostly 1.6 to 3 times too large."}, "notes": ["The gradients are for atoms at rest. Vzz is the tensor's principal value of largest size. A coupling is the size of eQVzz/h, for the isotope's tabulated quadrupole moment Q (Stone, IAEA, INDC(NDS)-0833, 2021). A site's number counts its element's sites in the structure's order.", "Spin–orbit coupling is left out, which can move the gradients at and beside Hf. In our tests it moved some heavy elements' by next to nothing, and Bi's in Bi₂Se₃ by over half.", "The remaining notes are on the crystal's structure and ground state.", "r²SCAN can give a metal moments that are too large, or that the real one lacks, and can choose the wrong order.", "r²SCAN's large moments on Mn made several metals' volumes over 5% too large in our tests."], "caution": "Some of these results are doubtful; see the notes after them.", "values": {"sites": {"Hf": {"Vzz_1e21_V_per_m2": 5.05, "asymmetry": 0.91, "isotope": "177Hf", "quadrupole_coupling_size_MHz": 411, "highest_NQR_line_MHz": 80.4}, "Mn1": {"Vzz_1e21_V_per_m2": 0.3, "asymmetry": 0.9, "Vzz_axis": "at 62° to its shortest bond (to Mn)", "isotope": "55Mn", "quadrupole_coupling_size_MHz": 2.4, "highest_NQR_line_MHz": 0.645}, "Mn2": {"Vzz_1e21_V_per_m2": -2.4, "asymmetry": 0.4, "Vzz_axis": "along a (towards a neighbouring Mn)", "isotope": "55Mn", "quadrupole_coupling_size_MHz": 19.2, "highest_NQR_line_MHz": 5.59}, "Mn3": {"Vzz_1e21_V_per_m2": 2.09, "asymmetry": 0.87, "isotope": "55Mn", "quadrupole_coupling_size_MHz": 16.7, "highest_NQR_line_MHz": 4.5}}}, "structure": {"cell": {"a": 5.08, "b": 8.474, "c": 6.505, "beta": 103.86}, "sites": [["Hf", "4i", 0.425, 0, 0.7485], ["Mn", "2a", 0, 0, 0], ["Mn", "4e", 0.25, 0.25, 0], ["Mn", "8j", 0.1155, 0.1631, 0.35]], "relaxed_in": "r²SCAN", "starting_structure": "a guess, made by putting other elements into another crystal's structure, and relaxing or resizing it with learned potentials"}, "ground_state": {"method": "r²SCAN", "program": "dft", "energy_above_hull_meV_per_atom": 58, "magnetic_order": "ferrimagnetic", "kind_of_order_is_decided_in_this_method": false}, "notes_on_the_results": {"notes": ["By Löwdin's projections, Mn1's d orbitals hold 5.74 electrons, and dxy + dx²−y² − (dxz + dyz)/2 − dz² is 0.00, with z along the axis of Vzz; Mn2's d orbitals hold 5.80 electrons, and dxy + dx²−y² − (dxz + dyz)/2 − dz² is −0.09, with z along the axis of Vzz; Mn3's d orbitals hold 5.63 electrons, and dxy + dx²−y² − (dxz + dyz)/2 − dz² is +0.02, with z along the axis of Vzz. These counts move charge from anions to cations, so they compare only between sites with like neighbours, and to about 0.03 electron. A positive imbalance makes Vzz more positive, but uneven p orbitals, which aren't counted, often outweigh it.", "At Hf, a coarser mesh of k-points may change the gradient by up to a quarter, or by 0.04 × 10²¹ V/m² where it is small.", "The gradients are those of the magnetic state, whose order, uneven filling of the orbitals or slight distortion can give a site a gradient or an asymmetry that the structure's symmetry forbids. Where it makes a site's atoms differ, the largest is given. Vzz runs from +1.22 to +2.09 at Mn3 and from −4.94 to +5.05 at Hf. An NQR line leaves out the hyperfine field of that order, which would split it.", "Where the asymmetry is near 1, Vzz's sign and axis say little.", "The remaining notes are on the crystal's structure and ground state.", "Another structure of this formula, one built by analogy with a form of Hf₂Co₇, in space group Fmm2, lies 48 meV per atom below the crystal.", "The magnetic order is undecided, since the lowest states are too close to rank with confidence.", "In its magnetic order, a distortion shifts atoms by up to 0.06 Å, which is averaged out in the structure that is given."]}, "run_times": {"this_property": ["r²SCAN single point with electric field gradients, 2 runs (9 atoms, spin-polarised): 91 s (1,521 k-points) and 2.9 min (3,072 k-points) on 16 vCPUs (AMD EPYC).", "r²SCAN single point (9 atoms, 640 k-points, spin-polarised): 99 s on 16 vCPUs (AMD EPYC).", "Together these used 97 vCPU-minutes."]}}